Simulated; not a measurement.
{"formula": "Y3Ni4Sn4", "space_group": "Immm", "property": "relaxed structure and formation energy", "method": {"name": "r²SCAN", "program": "dft", "known_error": "On alloys and other crystals with few anions or none in our tests, it missed measured formation enthalpies by 0.05 eV per atom and volumes by 1.5% on average. Its competing phases and elements may have used any of our builds. Put on one zero, their energies agreed within 0.13 meV per atom in nine of ten, but about one magnetic run in fifty ended in another state."}, "notes": ["The values with spin–orbit coupling rest on a further run, with no atom moved. All the others leave it out.", "The hull is built from a list of measured and predicted phases of these elements, in the same method. Most of those were relaxed by a learned potential and then loosely by DFT, which in a few left the potential's cell as it was.", "In our tests the cohesive energies of 22 transition metals missed by 0.4 eV per atom on average, and a compound carries its elements' errors in proportion.", "The states at the Fermi level are averaged over about 0.1 eV.", "A label such as Y1 counts that element's sites, in the structure's order.", "The formation energy is relative to hcp Y (ferromagnetic in r²SCAN, unlike the real metal; the moments lower that metal by about 40 meV per Y atom), ferromagnetic fcc Ni and grey Sn.", "Our list of phases has no other structure of this formula, so none was compared.", "r²SCAN puts grey tin, the reference for Sn, about 0.1 eV per atom too far below white tin, the metal (against the real difference in Mehl et al., arXiv:2010.07168). So a metal's formation energy can be about 0.1 eV too high for each Sn atom, as our fit to measured intermetallics also finds, with a wide scatter. That changes its energy above the hull only where elemental Sn is a competing phase."], "values": {"formation_energy_eV_per_atom": -0.528, "energy_above_hull_meV_per_atom": 93, "cohesive_energy_eV_per_atom": 4.53, "band_gap_eV": 0.0, "states_at_fermi_level_per_eV_per_atom": 0.66, "unenhanced_sommerfeld_coefficient_mJ_per_K2_per_mol_of_atoms": 1.56, "density_g_per_cm3": 7.16, "volume_Å3_per_atom": 20.59, "magnetic_order": "none", "formation_energy_with_spin_orbit_eV_per_atom": -0.529, "band_gap_with_spin_orbit_eV": 0.0, "states_at_fermi_level_with_spin_orbit_per_eV_per_atom": 0.66, "dimensions_of_bonding": 3, "is_polar": false, "nearest_neighbours_Å": {"Ni–Sn": 2.44, "Y–Ni": 3.08}, "neighbours": {"Y1": "4 Ni at 3.18 Å and 8 Sn at 3.32 Å", "Y2": "8 Ni (2 at 3.08, 4 at 3.33 and 2 at 3.34 Å) and 6 Sn (4 at 3.19 and 2 at 3.20 Å) [1 more Sn at 3.77 Å]", "Ni1": "4 Sn (2 at 2.50 and 2 at 2.55 Å), 4 Ni at 3.01 Å and 4 Y (2 at 3.08 and 2 at 3.34 Å)", "Ni2": "3 Sn (2 at 2.44 and 1 at 2.48 Å) and 6 Y (2 at 3.18 and 4 at 3.33 Å)", "Sn1": "2 Ni at 2.44 Å (130° apart), 1 Sn at 2.83 Å and 6 Y (2 at 3.20 and 4 at 3.32 Å)", "Sn2": "5 Ni (1 at 2.48, 2 at 2.50 and 2 at 2.55 Å) and 4 Y at 3.19 Å [1 more Y at 3.77 Å]"}, "lowest_mixture_of_other_formulas": [{"formula": "YNiSn", "space_group": "Pnma", "share_of_atoms": 0.773, "formation_energy_eV_per_atom": -0.708, "structure_is_from": "the Materials Project"}, {"formula": "Ni6Sn5", "space_group": "C2/c", "share_of_atoms": 0.167, "formation_energy_eV_per_atom": -0.226, "structure_is_from": "our own calculations"}, {"formula": "YNiSn2", "space_group": "Pnma", "share_of_atoms": 0.061, "formation_energy_eV_per_atom": -0.6, "structure_is_from": "the Materials Project"}], "energy_above_that_mixture_meV_per_atom": 93}, "structure": {"cell": {"a": 4.066, "b": 4.427, "c": 25.169}, "sites": [["Y", "2a", 0, 0, 0], ["Y", "4j", 0.5, 0, 0.3458], ["Ni", "4i", 0, 0, 0.2538], ["Ni", "4j", 0.5, 0, 0.0974], ["Sn", "4i", 0, 0, 0.4438], ["Sn", "4j", 0.5, 0, 0.1961]], "relaxed_in": "r²SCAN", "before_relaxation": {"source": "a guess, made by putting other elements into a known structure and scaling its cell", "space_group": "Immm", "cell": {"a": 4.287, "b": 4.314, "c": 24.598}, "sites": [["Y", "2a", 0, 0, 0], ["Y", "4j", 0.5, 0, 0.3492], ["Ni", "4i", 0, 0, 0.2489], ["Ni", "4j", 0.5, 0, 0.0993], ["Sn", "4i", 0, 0, 0.4466], ["Sn", "4j", 0.5, 0, 0.1998]]}}, "notes_on_the_results": {"notes": ["DFT reaches this structure both by itself and after a learned potential has taken the relaxation's first steps. No distortion of lower symmetry was looked for, except any that an order of spins or orbitals brings, so the crystal may be unstable against one.", "No lower state came from starting with parallel or opposed spins. The first, coarse run had moments, which died in the relaxation."]}, "run_times": {"relaxation_and_ground_state": ["The learned potential PET-OMat, first guess at the structure, which DFT may not use (11 atoms): 9 s on 4 vCPUs (AMD EPYC).", "r²SCAN single point, 9 runs (11 atoms): from 13 s (200 k-points, light settings) to 42 s (392 k-points) on 4 vCPUs, summing to 3.6 min.", "r²SCAN single point, 4 runs (22 atoms, spin-polarised, light settings): from 14 s to 26 s (both of those: 100 k-points) on 16 vCPUs (AMD EPYC), summing to 82 s.", "r²SCAN relaxation, 3 runs (11 atoms): from 24 s (392 k-points, 5 steps) to 41 s (200 k-points, spin-polarised, 8 steps) on 16 vCPUs (AMD EPYC), summing to 95 s.", "r²SCAN relaxation (11 atoms, 80 k-points, 6 steps): 23 s on 4 vCPUs (Intel Xeon).", "r²SCAN single point with band energies (11 atoms, 200 k-points, bands at 174 k-points): 19 s on 16 vCPUs (AMD EPYC).", "r²SCAN single point with density of states (11 atoms, 147 k-points, 1,176-point k-mesh for the density of states): 14 s on 16 vCPUs (AMD EPYC).", "r²SCAN+SOC single point with density of states (11 atoms, 147 k-points, 1,176-point k-mesh for the density of states): 43 s on 16 vCPUs (AMD EPYC).", "Together these used 84 vCPU-minutes."]}}